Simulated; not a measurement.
{"step": "cyclo[C(CH2CH3)(SiI)CHCHCHCH]* → cyclo[C(CH2CH3)(Si)CHCHCHCH]* + I*", "face": "NiSi(010)", "about": "Part of a network of reactions for the thermal atomic layer deposition of NiSi on itself. The slab was cut from the crystal at rev-vdW-DF2's lattice (a = 5.156, b = 3.364, c = 5.600 Å), and is 6.7 Å thick, with its lowest 40% of atoms held and Ni and Si outermost. In rev-vdW-DF2 its surface energy is 16% above that of the lowest face that was tried, (111), at chemical potentials midway between those of the film's equilibria with its two neighbouring solids. In rev-vdW-DF2's tests of this slab with Cl, CO and an adatom, a finer k-mesh than the energies' moved an energy of adsorption by up to 0.01 eV (0.9%), a wider cell (where the site was the same) by 0.05 eV (3.9%), and more held layers by 0.03 eV (2.3%), where the percentages are of those energies' mean size. Large adsorbates in the wide cell also shift the top atoms sideways, by up to 0.5 Å, which those tests don't cover. ", "method": "Plane-wave PAW DFT in our DFT code. rev-vdW-DF2 made the structures and vibrations, from starts that learned potentials proposed, and r²SCAN+rVV10, optB88-vdW and RPBE are single points on those structures. optB88-vdW is close kin to rev-vdW-DF2, so their agreement shows little, and RPBE has no dispersion, so it binds large fragments too weakly. A star marks what is adsorbed. Each fragment is alone in its cell on a clean face, where a film that grows is crowded and rough. Energies are electronic, with no zero-point energy unless they say so. The slab is Ni40Si40, with its lowest 32 atoms held, in a cell of 1.16 nm² by 25 Å, with a dipole correction. Its k-mesh is 2×2 shifted for structures and 3×3 shifted for energies, which are extrapolated from a Gaussian smearing of 0.2 eV. Each energy had a search for lower electronic states. rev-vdW-DF2's also tested for a magnet, and the other methods have spin only where it found one. Wavenumbers are with the slab held still, so by the reduced mass the stretch of a bond to one of its atoms is too low, by up to about half where that atom is much the lighter. Reactants and products are each at their lowest found, and apart, from runs that aren't among those timed here. Atoms count as bonded within 1.22 times the sum of their covalent radii plus 0.1 Å, and hollows of different stacking aren't told apart.", "search": "The learned potential PET-MAD began 18 scans and 40 guesses with the bonds half made, and refined the lowest, which it also tried at 24 other places. Another learned potential climbed from 32 copies of the lowest tops. DFT tried 2 of the lowest paths, and a lower one may exist. Moves between sites and conformers are taken to be faster than the step. One calculator jumped between all these structures, which is the likely cause of any warning on its trajectory's energy.", "known_errors": ["Against 15 barriers of small molecules on Ru, Rh, Ir and NiAl, derived from measurements (three are those of functionals that match molecular beams, one of them RPBE), the mean absolute error was 0.41 eV (46% of the mean size) in rev-vdW-DF2, 0.50 (55%) in r²SCAN+rVV10, 0.35 (39%) in optB88-vdW and 0.16 (18%) in RPBE. On average rev-vdW-DF2 put the 7 from the gas 0.56 eV (77%) too low, the 5 splittings on the surface 0.29 eV (31%) too low and the 3 recombinations 0.28 eV (22%) too high. In rev-vdW-DF2, 29 differences between them of over 0.2 eV (0.87 on average) were 58% off, and 86% had the right sign. So rev-vdW-DF2 missed our pass mark (0.2 eV and 25%, with differences under 50% off and 85% right in sign). RPBE met it. Trends between faces are barely tested. No measured case had a halogen, a precursor or a large ligand, or was on Mo or a silicide.", "A random 162 steps were searched again on PET-MAD alone, about three times as hard and from another seed. In rev-vdW-DF2 its top was over 0.1 eV lower (about 14% of a typical barrier) in 24, and that much higher in 11. Only 10 of the lower ones were converged saddles that lead to the products, and those were at most 0.5 eV lower.", "As a test of the program alone, VASP made r²SCAN+rVV10 single points on the same structures for 1099 steps of smaller fragments without spin. Its barriers differed from our DFT code's by a mean 0.004 eV (0.6% of their mean size), and by at most 0.03."], "outcome": "The top is a saddle that was converged on DFT's forces, with a negative curvature along its mode. DFT relaxations from its two sides gave the structures before and after it. Those could stop at 0.05 eV/Å, so either may be a shelf and no true minimum.", "top_above_the_reactants_eV": {"rev-vdW-DF2": 0.0, "r²SCAN+rVV10": 0.0, "optB88-vdW": 0.01, "RPBE": 0.01, "range": "0.01 eV, of values near zero (0.01 eV without RPBE)"}, "reaction_energy_eV": {"rev-vdW-DF2": -0.12, "r²SCAN+rVV10": -0.15, "optB88-vdW": -0.04, "RPBE": -0.07, "range": "0.11 eV, of values near zero (0.11 eV without RPBE)", "signs": "agree"}, "rates": {"about": "By transition-state theory, at kT/h over the highest in free energy of the top and the two sides, with no tunnelling, diffusion or count of equivalent paths. Where two fragments meet, a constant is per site, and is to be multiplied by both coverages. The adsorbate's atoms vibrate harmonically on a rigid slab, with imaginary modes and those under 50 cm⁻¹ raised to that, which understates the entropy of what is loosely bound.", "°C": [200, 300, 400], "forward": {"rev-vdW-DF2_zero_point_change_to_the_top_eV": -0.01, "rev-vdW-DF2_prefactor_over_the_top_at_300_°C_per_s": "1.4e+12", "log10_rate_constant_per_s": {"rev-vdW-DF2": [12.2, 12.2, 12.2], "r²SCAN+rVV10": [12.2, 12.2, 12.2], "optB88-vdW": [12.1, 12.1, 12.1], "RPBE": [12.1, 12.1, 12.1], "range": [0.1, 0.1, 0.1], "range_without_RPBE": [0.1, 0.1, 0.1]}}, "backward": {"rev-vdW-DF2_zero_point_change_to_the_top_eV": 0.0, "rev-vdW-DF2_prefactor_over_the_top_at_300_°C_per_s": "1.3e+12", "log10_rate_constant_per_s": {"rev-vdW-DF2": [10.8, 11.1, 11.2], "r²SCAN+rVV10": [10.4, 10.7, 10.9], "optB88-vdW": [11.5, 11.6, 11.7], "RPBE": [11.2, 11.4, 11.5], "range": [1.1, 0.9, 0.8], "range_without_RPBE": [1.1, 0.9, 0.8]}}}, "in_rev-vdW-DF2": {"apart": {"cyclo[C(CH2CH3)(SiI)CHCHCHCH]*": "Si to 1 Ni and 2 Si; I to 1 Si; C to 1 Ni; C to 1 Si (×2)", "cyclo[C(CH2CH3)(Si)CHCHCHCH]*": "Si to 2 Ni and 2 Si; C to 1 Si (×2); C to 1 Ni (×2)", "I*": "I to 1 Ni and 2 Si"}, "along_the_path": {"before": {"eV_against_the_top_on_the_structures_mesh": 0.0, "parting_Si9–I10_Å": 2.71, "bonded": "Si to 1 Ni and 2 Si; I to 1 Si; C to 1 Ni; C to 1 Si (×2)"}, "top": {"eV_against_the_top_on_the_structures_mesh": 0.0, "parting_Si9–I10_Å": 2.86, "bonded": "Si to 1 Ni and 2 Si; I to 1 Si; C to 1 Ni; C to 1 Si (×2)"}, "after": {"eV_against_the_top_on_the_structures_mesh": -0.06, "parting_Si9–I10_Å": 3.66, "bonded": "Si to 2 Ni and 2 Si; I to 1 Si; C to 1 Ni (×2); C to 1 Si (×2)"}}, "at_the_top": {"bonds_to_the_slab_Å": {"Si9–Ni(s)": [2.29], "Si9–Si(s)": [2.31, 2.63], "I10–Si(s)": [2.78], "C13–Ni(s)": [2.19], "C15–Si(s)": [1.94], "C17–Si(s)": [1.93]}, "own_bonds_Å": {"C1–C5": 1.53, "C5–C8": 1.55, "C8–Si9": 1.99, "Si9–I10": 2.86, "C8–C11": 1.51, "C11–C13": 1.38, "C13–C15": 1.51, "C8–C17": 1.56, "C15–C17": 1.55}, "bader_charge_e": -1.24, "bader_charges_e": {"C1": 0.02, "C5": 0.05, "C8": -0.53, "Si9": 0.83, "I10": -0.35, "C11": -0.08, "C13": -0.13, "C15": -0.57, "C17": -0.6}, "work_function_eV": {"clean": 5.01, "with_it": 4.26}, "d_band_centre_of_the_bonded_atoms_when_clean_eV": -1.77, "largest_move_of_a_slab_atom_Å": 0.33, "wavenumbers_cm-1": "8 41 63 86 107 133 141 171 204 250 255 319 337 353 388 427 458 573 644 700 722 751 784 831 861 886 907 965 974 985 1025 1040 1071 1085 1113 1162 1202 1256 1287 1297 1368 1424 1440 1443 1447 2899 2937 2939 2954 2971 2996 3011 3060 3087", "structure_Å": "C1 0.00 0.00 4.26; H2 -0.35 0.93 3.79; H3 -0.67 -0.81 3.92; H4 -0.13 0.11 5.34; C5 1.46 -0.29 3.92; H6 1.79 -1.20 4.45; H7 2.10 0.53 4.30; C8 1.75 -0.50 2.41; Si9 1.03 1.00 1.32; I10 1.24 3.57 2.56; C11 3.22 -0.83 2.27; H12 4.00 -0.13 2.58; C13 3.42 -2.19 2.14; H14 4.34 -2.71 2.44; C15 2.13 -2.91 1.84; H16 1.89 -3.74 2.53; C17 1.08 -1.78 1.82; H18 0.17 -2.05 2.39; Si(s) 2.76 1.64 -0.07; Si(s) 0.41 -1.24 0.09; Ni(s) -0.85 0.70 0.05; Si(s) 0.52 4.19 -0.05; Ni(s) 4.20 -1.70 0.15; Si(s) 2.63 -3.47 0.05"}}, "doubts": ["Some of these results are doubtful; see the notes after them."], "notes_on_the_results": {"doubts": ["On a rigid slab the saddle has no imaginary mode, so its lowest one is left out of the rates."]}, "run_times": ["a search for a fragment's poses with the learned potential PET-MAD (98 atoms): 577 s on 16 vCPUs (Intel Xeon).", "a search for a step's saddles with the learned potential PET-MAD (98 atoms): 934 s on 16 vCPUs (Intel Xeon).", "rev-vdW-DF2 search for a saddle and its ends in our DFT code, with the learned potential PET-MAD choosing the steps, 2 runs (98 atoms): 172 to 1,279 s each on 16 vCPUs (AMD EPYC).", "rev-vdW-DF2 relaxation of a slab in our DFT code (80 atoms): 40 s on 16 vCPUs (Intel Xeon).", "rev-vdW-DF2 single point on a slab in our DFT code, with a search for lower electronic states, 3 runs (80 to 98 atoms): 38 to 545 s each on 16 vCPUs (Intel Xeon).", "r²SCAN+rVV10 single point on a slab in our DFT code, with a search for lower electronic states, 2 runs (80 to 98 atoms): 386 to 477 s each on 16 vCPUs (Intel Xeon).", "optB88-vdW single point on a slab in our DFT code, with a search for lower electronic states, 2 runs (80 to 98 atoms): 35 to 178 s each on 16 vCPUs (AMD EPYC, Intel Xeon).", "RPBE single point on a slab in our DFT code, with a search for lower electronic states, 2 runs (80 to 98 atoms): 28 to 200 s each on 16 vCPUs (AMD EPYC, Intel Xeon).", "searches for saddles and their ends with a learned potential, and not DFT (98 atoms): 30 s on one shared H100.", "rev-vdW-DF2 force constants of an adsorbate by finite differences in our DFT code, 3 runs (98 atoms): 556 to 1,094 s each on 16 vCPUs (AMD EPYC, Intel Xeon)."]}